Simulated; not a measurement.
{"material": "amorphous SiO₂/largely crystalline HfO₂ with an oxide layer of 75% B and 25% Tm", "family": "dipole layers between amorphous silica and largely crystalline hafnia", "design": {"dopant": "Tm", "codopant": "B", "share": 75}, "added_cations_1e14_per_cm2": {"B": 5.44, "Tm": 1.81}, "method": "Learned potentials made this structure. NEP89 quenched the two films, and PET-MAD relaxed them, and then, with every mass set to 25 u, melted the middle of the stack at 5000 K, held it at 3200 K for 4.5 ps, cooled it to 1400 K in 9 ps and then to 100 K, and relaxed it. r²SCAN in our DFT code at 500 eV (PAW, Γ point, dipole correction) then relaxed it for up to 12 steps, towards 0.12 eV/Å. Atoms tagged 0 stayed where the potentials put them, and those tagged 2 moved as one body. The undoped stacks' and crystalline oxides' values were calculated beforehand in our DFT code, with the same PAW files. A threshold shift is the vacuum step of a blank, which is the same stack with a layer of HfO₂, less this stack's. The learned potential is poor for open 4f shells, so it melted Lu in place of Tm, and only the DFT relaxation tells the two apart. There Tm is trivalent, with its 4f electrons held in the core, so their levels are left out of the gap.", "check_against_measurements": "This method missed its check: for six elements, differences between mean shifts were 0.32 V off, where 0.25 was allowed and predicting no change gives 0.44. That supports a large change's direction, and not its size. The other quantities are unchecked. No measured shift was compared for B. No measured shift was compared for Tm.", "limits": "There is no silicon channel, gate metal or fixed charge, and the layer was put at the interface by hand. The potentials have no explicit long-range electrostatics. PET-MAD's energies favour large dipoles more than r²SCAN's do, so it probably exaggerates differences between layers. The slab's free faces can set its gap. The melt's height is fixed by an assumed volume for each oxide, which the added thickness mostly repeats.", "note": "This is one small glass. Its step scatters from glass to glass by 0.6 to 1.2 V, depending on the layer, so only the mean of many is a prediction. A state's shares are as our DFT code divides it among the atoms, and another division would give other shares.", "caution": "Some of these results are doubtful; see the notes after them.", "zero_of_the_shifts": "The blank only adds HfO₂ to HfO₂, which should shift nothing, yet its vacuum step lies 0.26 ± 0.05 V from that of the stack with no layer, for an unknown cause. So the zero of these shifts is unsure by about that much, and those from the blank were mostly more negative than the measured ones. This layer's mean shift is negative from the blank and positive from the stack with no layer, so the calculation doesn't show which way it moves a threshold.", "threshold_shift_of_all_cells_V": {"mean": -0.228, "standard_error": 0.086, "cells": 127, "mean_from_the_stack_with_no_layer": 0.036}, "r2SCAN": {"vacuum_step_hafnia_less_silica_eV": -1.536, "slab_gap_eV": 4.383, "highest_filled_state_shares": {"Si": 0.0, "O": 0.95, "Hf": 0.04, "B": 0.01, "Tm": 0.0}, "lowest_empty_state_shares": {"Si": 0.01, "O": 0.48, "Hf": 0.45, "B": 0.01, "Tm": 0.05}, "threshold_shift_V": 0.063, "largest_force_left_eV_per_angstrom": 0.058, "dopants": {"B": {"effective_coordination_number": 2.94, "oxygen_bond_angstrom": 1.368, "share_of_its_oxygens_on_Si": 0.61, "share_of_its_oxygens_on_Hf": 0.39}, "Tm": {"effective_coordination_number": 5.14, "oxygen_bond_angstrom": 2.193, "share_of_its_oxygens_on_Si": 0.09, "share_of_its_oxygens_on_Hf": 0.91}}, "Si_O_Si_bridges": 39, "oxygens_on_one_Si": 18, "O_O_bonds": 0}, "structure_from_the_learned_potentials": {"cell_angstrom": [10.5, 10.5, 29.0], "elements": "Si Si O O O O O Si O O Si O O O Si O O O Si O O Si Si O O O O Si O O O O Si O Si O Si O Si O O O O O Si O Si Si Si O O Si Si O O O O O O Si O O O O O Si O Si Si O Si O O O O Hf O Hf Hf Hf O O O O O O Hf Hf Hf O O O Hf Hf Hf O O O O O Hf O O O O Hf Hf O O Hf O Hf O O O Hf Hf O O O Hf Hf O O Hf O Hf Hf O Hf O Hf O O O O O O O O O O O O B O B B O O O Tm B O O O B O O Tm B O O O", "tags": "00011101010000001100100100011011000111101101111110000000010110110001011022212212211211211212211211212222111122221212121212111122212211111111222211111111111111111111", "positions_angstrom": [[7.484, 8.54, 6.358], [7.099, 0.85, 6.346], [1.597, 6.34, 6.016], [5.986, 0.089, 12.305], [3.032, 2.7, 13.525], [8.548, 0.217, 11.611], [4.735, 9.194, 9.024], [2.285, 9.553, 11.78], [6.748, 2.186, 5.48], [0.831, 10.314, 11.534], [2.865, 2.581, 6.483], [6.34, 3.605, 7.591], [8.898, 7.745, 6.405], [1.711, 3.65, 6.046], [1.023, 4.974, 6.657], [5.766, 0.5, 7.246], [3.333, 4.829, 9.877], [9.873, 8.907, 13.942], [5.43, 6.338, 6.122], [4.28, 2.982, 5.843], [6.868, 2.337, 11.242], [6.027, 9.98, 8.497], [9.657, 0.68, 8.177], [9.885, 2.649, 11.626], [5.428, 6.012, 7.737], [2.886, 7.628, 7.972], [1.308, 4.886, 8.259], [4.276, 3.744, 13.683], [1.497, 6.285, 10.454], [9.919, 5.189, 6.465], [6.708, 0.212, 9.745], [9.456, 2.055, 14.249], [6.574, 5.019, 8.373], [10.076, 2.051, 8.971], [5.82, 3.424, 6.05], [1.669, 2.896, 10.301], [7.03, 0.714, 11.246], [3.611, 10.459, 12.115], [9.71, 7.628, 12.955], [6.456, 7.503, 5.692], [4.459, 2.614, 10.218], [10.035, 4.589, 9.963], [7.07, 8.876, 7.906], [2.729, 10.047, 16.054], [5.696, 3.428, 10.916], [6.334, 4.611, 9.942], [9.829, 3.2, 13.148], [1.338, 9.921, 16.802], [9.817, 9.873, 10.995], [3.097, 2.569, 8.082], [2.08, 8.963, 5.886], [1.762, 10.338, 6.717], [2.645, 7.499, 6.368], [8.332, 1.097, 7.366], [2.472, 10.2, 8.161], [7.482, 9.965, 5.546], [10.321, 6.966, 8.416], [2.573, 8.776, 10.377], [4.007, 6.961, 5.678], [0.484, 5.762, 9.333], [2.254, 8.512, 13.012], [2.395, 1.121, 5.962], [9.664, 10.045, 9.368], [5.109, 4.024, 12.32], [0.201, 0.15, 7.046], [9.241, 6.435, 7.295], [7.943, 5.784, 7.986], [0.041, 3.028, 10.189], [3.154, 8.936, 8.894], [9.685, 8.3, 11.466], [3.092, 3.232, 9.576], [5.884, 4.93, 5.394], [5.553, 4.239, 21.59], [5.555, 7.74, 21.583], [8.08, 0.746, 21.784], [0.478, 7.922, 19.427], [8.078, 7.744, 21.781], [4.296, 0.739, 23.167], [5.435, 0.805, 19.497], [9.546, 4.242, 23.179], [2.826, 7.736, 21.774], [5.376, 3.111, 14.682], [6.625, 5.976, 20.079], [0.306, 0.752, 21.586], [6.6, 2.586, 16.564], [1.448, 6.064, 19.975], [4.298, 4.237, 23.172], [7.904, 2.441, 18.121], [2.349, 6.642, 13.56], [5.586, 2.491, 23.547], [1.889, 4.135, 17.876], [0.302, 4.24, 21.596], [9.546, 7.742, 23.168], [8.405, 5.641, 17.269], [0.491, 4.322, 19.343], [3.147, 2.485, 23.602], [4.293, 3.288, 16.828], [9.393, 3.528, 16.956], [0.338, 9.494, 23.53], [3.046, 7.166, 15.523], [1.715, 9.49, 22.063], [0.304, 7.738, 21.585], [2.83, 0.742, 21.776], [3.148, 9.487, 23.588], [9.951, 5.923, 18.495], [0.043, 0.793, 19.465], [5.599, 4.324, 19.484], [6.766, 2.512, 19.914], [8.397, 5.997, 23.6], [9.55, 0.743, 23.17], [5.557, 0.75, 21.588], [1.71, 2.49, 22.076], [0.41, 6.581, 13.321], [5.586, 9.49, 23.534], [1.586, 2.45, 15.442], [6.962, 5.992, 22.072], [2.93, 2.23, 18.181], [8.078, 4.243, 21.793], [1.029, 8.533, 17.55], [3.148, 5.992, 23.598], [5.786, 7.539, 19.106], [6.965, 9.494, 22.071], [1.584, 2.371, 19.834], [4.277, 2.752, 19.542], [4.142, 8.798, 15.719], [6.796, 0.699, 18.114], [4.295, 7.737, 23.162], [1.71, 5.987, 22.075], [8.399, 9.493, 23.599], [10.228, 1.945, 16.031], [0.337, 5.994, 23.546], [6.962, 2.493, 22.078], [6.374, 9.381, 19.833], [4.56, 5.806, 18.487], [9.253, 0.927, 17.622], [0.155, 10.262, 15.685], [7.16, 4.421, 18.172], [7.474, 7.31, 18.01], [1.482, 9.553, 19.988], [3.88, 0.509, 18.382], [8.398, 2.492, 23.606], [5.586, 5.991, 23.539], [0.338, 2.489, 23.549], [2.827, 4.238, 21.79], [2.725, 5.706, 10.74], [8.614, 9.039, 15.965], [8.504, 5.602, 13.967], [4.783, 10.176, 12.813], [5.122, 8.401, 17.375], [3.256, 6.02, 11.937], [3.567, 5.01, 14.47], [3.347, 5.277, 16.757], [5.454, 2.956, 16.031], [0.871, 3.657, 13.518], [8.817, 4.44, 13.311], [4.808, 9.494, 14.005], [1.841, 2.913, 14.166], [9.59, 2.654, 19.503], [1.248, 0.838, 17.715], [7.984, 9.494, 17.887], [9.63, 9.344, 15.19], [8.372, 6.755, 13.217], [8.332, 5.673, 15.318], [9.512, 9.401, 19.384]]}, "structure_after_r2SCAN": {"cell_angstrom": [10.5, 10.5, 29.0], "elements": "Si Si O O O O O Si O O Si O O O Si O O O Si O O Si Si O O O O Si O O O O Si O Si O Si O Si O O O O O Si O Si Si Si O O Si Si O O O O O O Si O O O O O Si O Si Si O Si O O O O Hf O Hf Hf Hf O O O O O O Hf Hf Hf O O O Hf Hf Hf O O O O O Hf O O O O Hf Hf O O Hf O Hf O O O Hf Hf O O O Hf Hf O O Hf O Hf Hf O Hf O Hf O O O O O O O O O O O O B O B B O O O Tm B O O O B O O Tm B O O O", "tags": "00011101010000001100100100011011000111101101111110000000010110110001011022212212211211211212211211212222111122221212121212111122212211111111222211111111111111111111", "positions_angstrom": [[7.484, 8.54, 6.358], [7.099, 0.85, 6.346], [1.597, 6.34, 6.016], [5.96, 0.21, 12.213], [2.733, 2.84, 13.188], [8.548, 0.237, 11.578], [4.735, 9.194, 9.024], [2.264, 9.637, 11.716], [6.748, 2.186, 5.48], [0.81, 10.38, 11.477], [2.865, 2.581, 6.483], [6.34, 3.605, 7.591], [8.898, 7.745, 6.405], [1.711, 3.65, 6.046], [1.023, 4.974, 6.657], [5.766, 0.5, 7.246], [3.371, 4.839, 9.808], [9.809, 8.958, 13.738], [5.43, 6.338, 6.122], [4.28, 2.982, 5.843], [6.922, 2.395, 11.182], [6.027, 9.98, 8.497], [9.657, 0.68, 8.177], [9.861, 2.65, 11.562], [5.428, 6.012, 7.737], [2.886, 7.628, 7.972], [1.308, 4.886, 8.259], [4.076, 3.694, 13.537], [1.516, 6.263, 10.439], [9.919, 5.189, 6.465], [6.732, 0.244, 9.704], [9.218, 2.273, 14.131], [6.574, 5.019, 8.373], [10.076, 2.051, 8.971], [5.82, 3.424, 6.05], [1.675, 2.928, 10.282], [7.053, 0.772, 11.187], [3.577, 10.572, 11.991], [9.639, 7.672, 12.772], [6.456, 7.503, 5.692], [4.466, 2.618, 10.21], [10.028, 4.6, 9.945], [7.07, 8.876, 7.906], [2.434, 10.232, 15.692], [5.705, 3.442, 10.892], [6.325, 4.641, 9.942], [9.644, 3.351, 12.995], [1.054, 10.107, 16.459], [9.811, 9.912, 10.938], [3.097, 2.569, 8.082], [2.08, 8.963, 5.886], [1.762, 10.338, 6.717], [2.645, 7.499, 6.368], [8.332, 1.097, 7.366], [2.472, 10.2, 8.161], [7.482, 9.965, 5.546], [10.321, 6.966, 8.416], [2.545, 8.786, 10.362], [4.007, 6.961, 5.678], [0.481, 5.765, 9.324], [2.252, 8.601, 12.961], [2.395, 1.121, 5.962], [9.643, 10.043, 9.327], [5.091, 3.983, 12.311], [0.201, 0.15, 7.046], [9.241, 6.435, 7.295], [7.943, 5.784, 7.986], [0.051, 3.045, 10.153], [3.154, 8.936, 8.894], [9.7, 8.322, 11.288], [3.104, 3.239, 9.56], [5.884, 4.93, 5.394], [5.158, 4.466, 21.19], [5.161, 7.967, 21.183], [7.686, 0.973, 21.384], [0.094, 8.073, 19.024], [7.683, 7.971, 21.381], [3.902, 0.966, 22.767], [5.087, 1.031, 19.107], [9.152, 4.469, 22.779], [2.432, 7.963, 21.374], [4.865, 2.832, 14.644], [6.26, 6.186, 19.688], [-0.089, 0.979, 21.186], [6.71, 3.02, 16.051], [1.068, 6.244, 19.57], [3.903, 4.464, 22.772], [7.631, 2.692, 17.858], [2.27, 6.684, 13.343], [5.192, 2.718, 23.147], [1.647, 4.336, 17.533], [-0.093, 4.466, 21.196], [9.152, 7.97, 22.768], [8.062, 5.932, 16.96], [0.083, 4.488, 18.868], [2.752, 2.712, 23.202], [4.467, 3.661, 16.851], [9.403, 3.827, 16.933], [-0.057, 9.721, 23.13], [2.893, 7.255, 15.272], [1.32, 9.717, 21.663], [-0.09, 7.965, 21.185], [2.436, 0.969, 21.376], [2.753, 9.714, 23.188], [9.601, 6.276, 18.14], [-0.34, 0.897, 19.113], [5.219, 4.532, 19.053], [6.383, 2.74, 19.531], [8.002, 6.224, 23.2], [9.155, 0.97, 22.77], [5.162, 0.976, 21.188], [1.316, 2.716, 21.676], [0.324, 6.63, 13.157], [5.191, 9.717, 23.134], [1.475, 2.599, 15.268], [6.568, 6.219, 21.672], [2.576, 2.439, 17.926], [7.683, 4.47, 21.393], [0.761, 8.707, 17.182], [2.753, 6.219, 23.198], [5.432, 7.777, 18.804], [6.57, 9.721, 21.671], [1.196, 2.598, 19.435], [3.888, 2.937, 19.294], [3.861, 8.98, 15.441], [6.387, 1.049, 17.646], [3.9, 7.964, 22.762], [1.315, 6.214, 21.675], [8.004, 9.72, 23.199], [10.044, 2.185, 15.869], [-0.058, 6.221, 23.146], [6.568, 2.72, 21.678], [6.065, 9.661, 19.455], [4.205, 6.136, 18.191], [8.91, 1.148, 17.285], [-0.143, 10.497, 15.386], [6.932, 4.662, 17.913], [7.103, 7.551, 17.64], [1.07, 9.781, 19.597], [3.518, 0.717, 18.03], [8.004, 2.719, 23.206], [5.191, 6.218, 23.139], [-0.056, 2.716, 23.149], [2.432, 4.465, 21.39], [2.79, 5.747, 10.652], [8.319, 9.247, 15.578], [8.284, 5.709, 13.678], [4.753, 10.301, 12.682], [4.892, 8.76, 17.078], [3.372, 6.147, 11.802], [3.441, 5.017, 14.29], [3.141, 5.439, 16.477], [5.407, 3.152, 15.856], [0.638, 3.878, 13.46], [8.598, 4.565, 12.989], [4.778, 9.62, 13.867], [1.636, 3.07, 13.979], [9.209, 2.782, 19.269], [0.922, 1.012, 17.385], [7.53, 9.755, 17.437], [9.4, 9.527, 14.886], [8.247, 6.882, 12.958], [8.039, 5.749, 15.012], [9.118, 9.566, 18.922]]}, "notes_on_the_results": {"known_limit": "Where our DFT code holds a lanthanide's 4f shell in the core, it uses pslibrary's PAW files with an added f projector. That projector was set by agreement with VASP, so a repeat in VASP isn't wholly independent. "}, "run_times": ["melt and quench of 2 cells with the learned potential PET-MAD, 64 runs (164 atoms): 2,099 to 4,952 s each on 4 vCPUs (AMD EPYC, Intel Xeon).", "r²SCAN relaxation in our DFT code, 128 runs (164 atoms): 104 to 811 s each on 16 vCPUs (AMD EPYC, Intel Xeon).", "HSE06 single point in our DFT code, 4 runs (164 atoms): 453 to 1,046 s each on 16 vCPUs (AMD EPYC, Intel Xeon)."]}